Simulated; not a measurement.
{"formula": "Sc2Te5O13", "space_group": "P-1", "property": "refractive index and optical absorption", "method": {"name": "r²SCAN+rVV10 by independent particles, moved to HSE06's gap, without excitons, local fields, phonons or spin–orbit coupling", "program": "dft", "known_error": "In our tests on 54 crystals with direct gaps over 1.2 eV, it missed the refractive index measured below the gap by 3% on average, while Abbe numbers were about a quarter too high, and absorption near the edge was often only half the measured."}, "notes": ["If p, d or f levels of Te form a band edge, spin–orbit coupling mixes them, which can brighten a weak or forbidden transition, though not one that parity forbids, and can shrink the spread between polarisations.", "Coordinates of k are in the reciprocal axes of the conventional cell.", "The remaining notes are on the crystal's structure and ground state.", "The gap in r²SCAN+rVV10 is typically 20 to 30% too narrow, by our tests."], "structure": {"cell": {"a": 6.598, "b": 8.53, "c": 10.372, "alpha": 86.47, "beta": 86.28, "gamma": 74.06}, "sites": [["Sc", "2i", 0.0105, 0.2548, 0.2463], ["Sc", "2i", 0.4478, 0.9563, 0.8093], ["Te", "2i", 0.1433, 0.86, 0.0991], ["Te", "2i", 0.1648, 0.2983, 0.6374], ["Te", "2i", 0.2657, 0.8984, 0.4781], ["Te", "2i", 0.2888, 0.3813, 0.9745], ["Te", "2i", 0.4546, 0.4113, 0.2992], ["O", "2i", 0.0255, 0.8543, 0.5666], ["O", "2i", 0.0471, 0.3285, 0.0509], ["O", "2i", 0.0673, 0.7719, 0.2826], ["O", "2i", 0.0788, 0.5126, 0.6962], ["O", "2i", 0.1422, 0.0022, 0.9112], ["O", "2i", 0.2301, 0.0171, 0.1844], ["O", "2i", 0.3051, 0.731, 0.7784], ["O", "2i", 0.3192, 0.2445, 0.2915], ["O", "2i", 0.3367, 0.0073, 0.6148], ["O", "2i", 0.3543, 0.2178, 0.7704], ["O", "2i", 0.3503, 0.4932, 0.1171], ["O", "2i", 0.4489, 0.6853, 0.5193], ["O", "2i", 0.4794, 0.1763, 0.0153]], "relaxed_in": "r²SCAN+rVV10", "starting_structure": "a calculated one from the Materials Project"}, "values": {"refractive_index_at_long_wavelengths": 2.14, "electronic_permittivity": 4.59, "refractive_index_at_589_nm": 2.21, "refractive_index_at_589_nm_by_polarisation": {"at 41° from c": 2.17, "at 41° from b": 2.21, "at 37° from a": 2.24}, "birefringence_at_long_wavelengths": 0.06, "birefringence_at_589_nm": 0.067, "abbe_number": 24, "onset_of_direct_absorption_at_1_per_μm_eV": 4.26, "onset_above_band_gap_eV": 0.17, "onset_of_direct_absorption_at_10_per_μm_eV": 4.61, "direct_absorption_at_589_nm_per_μm": 0, "efficiency_of_an_ideal_solar_cell_0.5_μm_thick_by_direct_absorption_percent": 0.0}, "ground_state": {"method": "r²SCAN+rVV10", "program": "dft", "energy_above_hull_meV_per_atom": 0, "magnetic_order": "none"}, "notes_on_the_results": {"notes": ["Every transition is moved up by 0.85 eV, which makes the least direct gap 4.26 eV, as in HSE06. The band gap in HSE06 is 4.09 eV, and without phonons nothing is absorbed between the two.", "The transition across r²SCAN+rVV10's least direct gap, at a point near k = (0.23, 0.41, 0.48), is weak: its Kane energy 2|p|²/m is 0.35 eV, as a mean over polarisations. The first transition at that point whose mean Kane energy is 1 eV or more lies 1.11 eV higher.", "Some polarisation reaches 1 per μm at 4.26 eV, and at 4.45 eV all of them do, a spread of 0.18 eV.", "Up to 11 eV, the mean ε₂, smoothed, has a peak of 6.6 at 7.0 eV.", "The onsets share the error of HSE06's gap. In our tests on crystals other than halides to which it gave 4 to 6 eV, HSE06 missed 14 measured band gaps by 0.4 eV on average, nearly always too narrow, and 28 edges of absorption by as much, either way."]}, "run_times": {"this_property": ["HSE06 single point with band energies (40 atoms, 12 k-points, bands at 7 k-points): 12 min on 16 vCPUs (Intel Xeon).", "r²SCAN+rVV10 single point with independent-particle optics, 2 runs (40 atoms, 36 k-points): 62 s (1 k-point for the optics, 83 empty bands) and 22 min (140 empty bands) on 16 vCPUs (Intel Xeon).", "Together these used 9.5 vCPU-hours."]}}